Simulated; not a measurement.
{"formula": "CsGeBr3", "space_group": "R3m", "property": "the gap in a hybrid whose exact exchange follows the crystal's screening at every distance", "method": {"name": "a range-separated dielectric-dependent hybrid, starting from the crystal as relaxed in r²SCAN+rVV10", "program": "dft", "run_in": "DD-RSH-CAM with spin–orbit coupling", "in_general": "DD-RSH-CAM (Chen et al., 2018, Phys. Rev. Materials 2, 073803) has full exact exchange at short range, and at long range a share 1/ε∞, by r²SCAN. Elements beyond Ni bring spin–orbit coupling, except beside some lanthanides. Zero-point motion is omitted. On 37 semiconductors without O or Cu, at measured cells, its mean error was 0.16 eV, and plain HSE06's 0.22. Many oxides' gaps are 0.5 to 1 eV too wide. The DFT code gives the permittivity, the screening and the levels. Our own scripts fit the range, and find the band edges, taking levels between the k-mesh's points from a like hybrid of shorter range."}, "structure": {"cell": {"a": 7.827, "c": 9.849}, "sites": [["Cs", "3a", 0, 0, 0], ["Ge", "3a", 0, 0, 0.4767], ["Br", "9b", 0.1606, 0.8394, 0.3423]], "relaxed_in": "r²SCAN+rVV10", "starting_structure": "a calculated one from the Materials Project"}, "values": {"band_gap_by_DD-RSH-CAM_in_eV": 1.98, "excess_of_the_least_direct_gap_over_the_band_gap_by_DD-RSH-CAM_in_eV": 0, "electronic_permittivity_by_r²SCAN": 5.07, "inverse_range_of_the_screening_in_Å⁻¹": 1.11}, "notes_on_the_results": {"notes": ["The DFT code calculated the crystal as relaxed in r²SCAN+rVV10, with no atom moved, and made its orbitals self-consistent in the dielectric-dependent hybrid DD-RSH-CAM. Here its share of exact exchange falls from 100% at short range to 19.7% at long range, and the rest is PBE's. The share is half way down when two electrons are 0.43 Å apart.", "The share at long range is the inverse of the electronic permittivity, which by perturbation theory in r²SCAN is 5.07, the mean of the principal values 4.99, 5.11 and 5.11.", "The inverse range, μ = 1.11 Å⁻¹, is fitted to the screening, as calculated at 738 wavevectors in the random-phase approximation on r²SCAN's bands.", "Band gap in DD-RSH-CAM, with spin–orbit coupling: 1.98 eV, direct, at the zone-boundary point k = (0, 0, 1.5). Without the coupling the band gap is 2.04 eV. Here k is in the reciprocal axes of the conventional cell."]}, "run_times": {"this_calculation": ["r²SCAN DFPT permittivity and Born charges with their ground state (5 atoms, 128 k-points, 686-point k-mesh for the density and further k-points of its own for the field's response): 62 s on 4 vCPUs (AMD EPYC).", "RPA@r²SCAN dielectric matrix at one q-point with its ground state (5 atoms, 4 k-points, 727 empty bands, 150 eV screening cutoff): 4 s on 16 vCPUs (AMD EPYC).", "DD-RSH-CAM single point (5 atoms, 108 k-points): 25 s on 16 vCPUs (AMD EPYC).", "DD-RSH-CAM's screened stand-in single point with band energies (5 atoms, 108 k-points, bands at 1 k-point): 28 s on 16 vCPUs (AMD EPYC).", "r²SCAN+SOC single point with band energies (5 atoms, 32 k-points, with a search for the band edges over many further k-points): 6 s on 16 vCPUs (AMD EPYC).", "DD-RSH-CAM+SOC single point (5 atoms, 108 k-points): 2.9 min on 16 vCPUs (AMD EPYC).", "DD-RSH-CAM's screened stand-in+SOC single point with band energies (5 atoms, 108 k-points, bands at 1 k-point): 5.3 min on 16 vCPUs (Intel Xeon).", "Together these used 2.5 vCPU-hours."]}}